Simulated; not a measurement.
{"material": "Mg₀.₃₁₂₅Zn₀.₆₈₇₅O/ZnO on ZnO(0001)", "family": "junctions of wurtzite nitrides and oxides", "design": {"substrate": "ZnO", "face": "0001", "first": "Mg0.3125Zn0.6875O", "second": "ZnO"}, "junction": "Mg₀.₃₁₂₅Zn₀.₆₈₇₅O/ZnO on ZnO(0001)", "substrate": "ZnO", "face": "0001", "method": "VASP. Each layer is strained to the substrate's lattice and relaxed in r²SCAN+rVV10. Its band edges are HSE06's, plus the shift that spin–orbit coupling gives the valence edge in r²SCAN. A superlattice of the two, relaxed in r²SCAN, lines them up. An alloy's conduction edge is the centre of its lowest unfolded valley.", "check_against_measurements": {"summary": "Against ten measured wurtzite junctions, all with GaN or ZnO as one side, changes in the barrier for holes were worse than predicting none. That comes from ScAlN on GaN, which missed a second-hand value (Jin et al., 2020, as quoted by Lonergan et al., 2026) by 0.79 eV. Our DFT code gives the same barrier within 0.01, and the cause is unchecked. Scandium was left out of these rules after that was seen. The other nine missed by 0.07 on average, where their measured barriers average only 0.11 and none is over 0.25, so they miss the bar too. Of four barriers for electrons, two came out at about half the measured value, and one at over twice it. Larger barriers are unchecked, and the gaps weren't scored.", "properties": {"barrier for electrons": {"bar": "missed, with only four measured junctions against the six needed, which were 0.18 eV off on barriers that average 0.33", "least_change_taken_as_resolved": "0.35 eV"}, "barrier for holes": {"bar": "missed, with an error in a change of 0.25 eV, or 0.09 without one junction with scandium, where predicting no change has 0.17 and the bar is half of that", "least_change_taken_as_resolved": "0.35 eV"}}, "failed": {"barrier for holes, counting one junction with scandium, which was then left out of the family": "an error in a change of 0.25 eV, against a bar of 0.09 and 0.17 for predicting no change"}}, "limits": "The atoms are at rest and the interfaces abrupt. Each layer is taken as coherent and uniform, whether or not it could be grown so. This method's gaps are mostly too small, by up to about 0.3 eV in cubic III–V compounds, 0.5 in cubic II–VI ones and 0.9 in ZnO, so it can close a narrow gap that is really open. On this polar face the layers' polarisation gives them fields. The barriers are the steps at the interfaces, without those. An alloy's small cell can split its top valence bands without any strain, which lifts its valence edge. The small cell also mixes the valleys, so the conduction edge can lie 0.3 eV above the cell's lowest level, and is then uncertain by about 0.1. The line-up is the mean over two cuts of the alloy's cell, of which the first is shown.", "definition": "A barrier is the step in energy that a carrier meets in passing from the first layer into the second, as the mean of the superlattice's two interfaces. For electrons it is the second layer's conduction edge less the first's, and for holes the first layer's valence edge less the second's.", "barriers_eV": {"HSE06": {"electrons": -0.435, "holes": -0.238}, "HSE06 with spin–orbit coupling": {"electrons": -0.435, "holes": -0.242}}, "alignment_as_calculated": "of type I, with both carriers in the second layer, though its smaller barrier is near enough to zero for the method's error to change the type", "fields_along_0001_in_the_superlattices_layers_MV_per_cm": [0.9, -1.1], "first_layer": {"material": "Mg0.3125Zn0.6875O", "cell": "one special quasirandom structure of 32 atoms", "unstrained_a_by_Vegards_law_A": 3.23, "mean_strain_in_plane_percent": -0.06, "strain_along_growth_axis_percent": -0.37, "mean_tensile_stress_in_plane_GPa": -0.8, "mean_bond_lengths_A": {"Mg–O": 1.957, "Zn–O": 1.971}, "band_gap_eV": {"HSE06": 3.164, "HSE06 with spin–orbit coupling": 3.149}, "HSE06_valleys_above_conduction_edge_eV": {"Γ": [0.0], "U": [4.5, 4.51, 4.5], "M": [5.15, 5.15, 5.14], "K": [6.12]}, "r2SCAN_splitting_of_top_two_valence_bands_by_strain_and_the_cells_low_symmetry_eV": 0.035, "structure_before_relaxing": {"cell_A": [[6.456, 0.0, 0.0], [-3.228, 5.591, 0.0], [0.0, 0.0, 10.422]], "symbols": ["Mg", "O", "Zn", "O", "Mg", "O", "Zn", "O", "Mg", "O", "Zn", "O", "Zn", "O", "Zn", "O", "Zn", "O", "Mg", "O", "Zn", "O", "Zn", "O", "Mg", "O", "Zn", "O", "Zn", "O", "Zn", "O"], "positions_A": [[0.0, 1.864, 1.303], [0.0, 1.864, 3.257], [1.614, 0.932, 3.908], [1.614, 0.932, 0.651], [0.0, 1.864, 6.514], [0.0, 1.864, 8.468], [1.614, 0.932, 9.119], [1.614, 0.932, 5.862], [-1.614, 4.659, 1.303], [-1.614, 4.659, 3.257], [0.0, 3.727, 3.908], [0.0, 3.727, 0.651], [-1.614, 4.659, 6.514], [-1.614, 4.659, 8.468], [0.0, 3.727, 9.119], [0.0, 3.727, 5.862], [3.228, 1.864, 1.303], [3.228, 1.864, 3.257], [4.842, 0.932, 3.908], [4.842, 0.932, 0.651], [3.228, 1.864, 6.514], [3.228, 1.864, 8.468], [4.842, 0.932, 9.119], [4.842, 0.932, 5.862], [1.614, 4.659, 1.303], [1.614, 4.659, 3.257], [3.228, 3.727, 3.908], [3.228, 3.727, 0.651], [1.614, 4.659, 6.514], [1.614, 4.659, 8.468], [3.228, 3.727, 9.119], [3.228, 3.727, 5.862]]}, "structure_after_relaxing": {"cell_A": [[6.456, 0.0, 0.0], [-3.228, 5.591, 0.0], [0.0, 0.0, 10.38]], "symbols": ["Mg", "O", "Zn", "O", "Mg", "O", "Zn", "O", "Mg", "O", "Zn", "O", "Zn", "O", "Zn", "O", "Zn", "O", "Mg", "O", "Zn", "O", "Zn", "O", "Mg", "O", "Zn", "O", "Zn", "O", "Zn", "O"], "positions_A": [[0.002, 1.869, 1.269], [-0.02, 1.856, 3.24], [1.601, 0.934, 3.876], [1.604, 0.925, 0.671], [0.002, 1.864, 6.49], [0.004, 1.86, 8.451], [1.625, 0.934, 9.078], [1.604, 0.939, 5.857], [-1.61, 4.656, 1.268], [-1.619, 4.657, 3.238], [0.005, 3.725, 3.876], [-0.001, 3.725, 0.68], [-1.601, 4.663, 6.466], [-1.606, 4.657, 8.45], [0.005, 3.721, 9.088], [0.007, 3.716, 5.856], [3.219, 1.869, 1.277], [3.226, 1.861, 3.263], [4.833, 0.929, 3.879], [4.848, 0.927, 0.688], [3.237, 1.851, 6.463], [3.236, 1.859, 8.442], [4.845, 0.937, 9.094], [4.861, 0.941, 5.84], [1.609, 4.651, 1.264], [1.608, 4.673, 3.233], [3.211, 3.733, 3.877], [3.228, 3.739, 0.665], [1.608, 4.674, 6.477], [1.617, 4.662, 8.458], [3.234, 3.718, 9.068], [3.228, 3.73, 5.857]]}}, "second_layer": {"material": "ZnO", "cell": "four atoms", "unstrained_a_by_Vegards_law_A": 3.228, "mean_strain_in_plane_percent": 0.0, "strain_along_growth_axis_percent": -0.02, "mean_tensile_stress_in_plane_GPa": -0.1, "mean_bond_lengths_A": {"Zn–O": 1.97}, "band_gap_eV": {"HSE06": 2.491, "HSE06 with spin–orbit coupling": 2.472}, "HSE06_valleys_above_conduction_edge_eV": {"Γ": [-0.0], "U": [4.82, 4.82, 4.82], "M": [5.35, 5.35, 5.35], "K": [6.86]}, "r2SCAN_splitting_of_top_two_valence_bands_eV": 0.036, "structure_before_relaxing": {"cell_A": [[3.228, 0.0, 0.0], [-1.614, 2.796, 0.0], [0.0, 0.0, 5.214]], "symbols": ["Zn", "O", "Zn", "O"], "positions_A": [[0.0, 1.864, 1.304], [0.0, 1.864, 3.259], [1.614, 0.932, 3.91], [1.614, 0.932, 0.652]]}, "structure_after_relaxing": {"cell_A": [[3.228, 0.0, 0.0], [-1.614, 2.796, 0.0], [0.0, 0.0, 5.213]], "symbols": ["Zn", "O", "Zn", "O"], "positions_A": [[0.0, 1.864, 1.293], [-0.0, 1.864, 3.268], [1.614, 0.932, 3.899], [1.614, 0.932, 0.662]]}}, "superlattice_before_relaxing": {"cell_A": [[6.456, 0.0, 0.0], [-3.228, 5.591, 0.0], [0.0, 0.0, 31.209]], "symbols": ["Mg", "O", "Zn", "O", "Mg", "O", "Zn", "O", "Mg", "O", "Zn", "O", "Zn", "O", "Zn", "O", "Zn", "O", "Mg", "O", "Zn", "O", "Zn", "O", "Mg", "O", "Zn", "O", "Zn", "O", "Zn", "O", "Mg", "O", "Zn", "O", "Mg", "O", "Zn", "O", "Zn", "O", "Mg", "O", "Mg", "O", "Zn", "O", "Zn", "O", "Zn", "O", "Zn", "O", "Zn", "O", "Zn", "O", "Zn", "O", "Zn", "O", "Zn", "O", "Zn", "O", "Zn", "O", "Zn", "O", "Zn", "O", "Zn", "O", "Zn", "O", "Zn", "O", "Zn", "O", "Zn", "O", "Zn", "O", "Zn", "O", "Zn", "O", "Zn", "O", "Zn", "O", "Zn", "O", "Zn", "O"], "positions_A": [[0.002, 1.869, 1.269], [-0.02, 1.856, 3.24], [1.601, 0.934, 3.876], [1.604, 0.925, 0.671], [0.002, 1.864, 6.49], [0.004, 1.86, 8.451], [1.625, 0.934, 9.078], [1.604, 0.939, 5.857], [-1.61, 4.656, 1.268], [-1.619, 4.657, 3.238], [0.005, 3.725, 3.876], [-0.001, 3.725, 0.68], [-1.601, 4.663, 6.466], [-1.606, 4.657, 8.45], [0.005, 3.721, 9.088], [0.007, 3.716, 5.856], [3.219, 1.869, 1.277], [3.226, 1.861, 3.263], [4.833, 0.929, 3.879], [4.848, 0.927, 0.688], [3.237, 1.851, 6.463], [3.236, 1.859, 8.442], [4.845, 0.937, 9.094], [4.861, 0.941, 5.84], [1.609, 4.651, 1.264], [1.608, 4.673, 3.233], [3.211, 3.733, 3.877], [3.228, 3.739, 0.665], [1.608, 4.674, 6.477], [1.617, 4.662, 8.458], [3.234, 3.718, 9.068], [3.228, 3.73, 5.857], [0.002, 1.869, 11.649], [-0.02, 1.856, 13.62], [1.601, 0.934, 14.256], [1.604, 0.925, 11.051], [-1.61, 4.656, 11.647], [-1.619, 4.657, 13.617], [0.005, 3.725, 14.256], [-0.001, 3.725, 11.059], [3.219, 1.869, 11.657], [3.226, 1.861, 13.642], [4.833, 0.929, 14.259], [4.848, 0.927, 11.068], [1.609, 4.651, 11.644], [1.608, 4.673, 13.613], [3.211, 3.733, 14.257], [3.228, 3.739, 11.045], [0.0, 1.864, 16.863], [-0.0, 1.864, 18.838], [1.614, 0.932, 19.469], [1.614, 0.932, 16.232], [0.0, 1.864, 22.076], [-0.0, 1.864, 24.051], [1.614, 0.932, 24.682], [1.614, 0.932, 21.445], [0.0, 1.864, 27.289], [-0.0, 1.864, 29.264], [1.614, 0.932, 29.895], [1.614, 0.932, 26.658], [-1.614, 4.659, 16.863], [-1.614, 4.659, 18.838], [-0.0, 3.727, 19.469], [0.0, 3.727, 16.232], [-1.614, 4.659, 22.076], [-1.614, 4.659, 24.051], [-0.0, 3.727, 24.682], [0.0, 3.727, 21.445], [-1.614, 4.659, 27.289], [-1.614, 4.659, 29.264], [-0.0, 3.727, 29.895], [0.0, 3.727, 26.658], [3.228, 1.864, 16.863], [3.228, 1.864, 18.838], [4.842, 0.932, 19.469], [4.842, 0.932, 16.232], [3.228, 1.864, 22.076], [3.228, 1.864, 24.051], [4.842, 0.932, 24.682], [4.842, 0.932, 21.445], [3.228, 1.864, 27.289], [3.228, 1.864, 29.264], [4.842, 0.932, 29.895], [4.842, 0.932, 26.658], [1.614, 4.659, 16.863], [1.614, 4.659, 18.838], [3.228, 3.727, 19.469], [3.228, 3.727, 16.232], [1.614, 4.659, 22.076], [1.614, 4.659, 24.051], [3.228, 3.727, 24.682], [3.228, 3.727, 21.445], [1.614, 4.659, 27.289], [1.614, 4.659, 29.264], [3.228, 3.727, 29.895], [3.228, 3.727, 26.658]]}, "superlattice_after_relaxing": {"cell_A": [[6.456, 0.0, 0.0], [-3.228, 5.591, 0.0], [0.0, 0.0, 31.209]], "symbols": ["Mg", "O", "Zn", "O", "Mg", "O", "Zn", "O", "Mg", "O", "Zn", "O", "Zn", "O", "Zn", "O", "Zn", "O", "Mg", "O", "Zn", "O", "Zn", "O", "Mg", "O", "Zn", "O", "Zn", "O", "Zn", "O", "Mg", "O", "Zn", "O", "Mg", "O", "Zn", "O", "Zn", "O", "Mg", "O", "Mg", "O", "Zn", "O", "Zn", "O", "Zn", "O", "Zn", "O", "Zn", "O", "Zn", "O", "Zn", "O", "Zn", "O", "Zn", "O", "Zn", "O", "Zn", "O", "Zn", "O", "Zn", "O", "Zn", "O", "Zn", "O", "Zn", "O", "Zn", "O", "Zn", "O", "Zn", "O", "Zn", "O", "Zn", "O", "Zn", "O", "Zn", "O", "Zn", "O", "Zn", "O"], "positions_A": [[0.003, 1.871, 1.27], [-0.02, 1.853, 3.238], [1.603, 0.932, 3.874], [1.6, 0.92, 0.671], [0.006, 1.862, 6.476], [0.01, 1.861, 8.435], [1.626, 0.934, 9.078], [1.609, 0.938, 5.853], [-1.606, 4.651, 1.267], [-1.615, 4.655, 3.232], [0.008, 3.723, 3.876], [-0.002, 3.723, 0.672], [-1.595, 4.663, 6.466], [-1.601, 4.657, 8.448], [0.011, 3.72, 9.082], [0.012, 3.713, 5.854], [3.222, 1.863, 1.274], [3.231, 1.857, 3.259], [4.834, 0.925, 3.872], [4.854, 0.921, 0.683], [3.243, 1.85, 6.459], [3.24, 1.859, 8.438], [4.852, 0.938, 9.087], [4.867, 0.939, 5.83], [1.605, 4.646, 1.263], [1.61, 4.672, 3.228], [3.215, 3.731, 3.874], [3.228, 3.739, 0.669], [1.614, 4.673, 6.476], [1.624, 4.662, 8.456], [3.24, 3.719, 9.071], [3.234, 3.729, 5.854], [0.006, 1.876, 11.643], [-0.025, 1.86, 13.606], [1.595, 0.942, 14.244], [1.603, 0.924, 11.049], [-1.605, 4.655, 11.642], [-1.62, 4.663, 13.605], [0.002, 3.726, 14.243], [0.002, 3.727, 11.053], [3.224, 1.869, 11.649], [3.228, 1.864, 13.633], [4.833, 0.937, 14.254], [4.857, 0.926, 11.061], [1.609, 4.651, 11.64], [1.604, 4.683, 13.604], [3.209, 3.738, 14.244], [3.231, 3.743, 11.046], [-0.011, 1.864, 16.862], [-0.004, 1.865, 18.841], [1.61, 0.933, 19.471], [1.606, 0.936, 16.226], [-0.002, 1.864, 22.082], [-0.001, 1.863, 24.06], [1.613, 0.931, 24.69], [1.612, 0.932, 21.45], [-0.001, 1.862, 27.297], [-0.002, 1.86, 29.277], [1.618, 0.932, 29.904], [1.612, 0.93, 26.667], [-1.619, 4.662, 16.855], [-1.618, 4.661, 18.836], [-0.004, 3.729, 19.472], [-0.004, 3.729, 16.224], [-1.616, 4.659, 22.083], [-1.615, 4.658, 24.061], [-0.001, 3.727, 24.69], [-0.002, 3.728, 21.451], [-1.615, 4.658, 27.295], [-1.615, 4.657, 29.274], [-0.002, 3.725, 29.906], [-0.0, 3.726, 26.668], [3.225, 1.865, 16.86], [3.224, 1.865, 18.839], [4.838, 0.934, 19.473], [4.835, 0.935, 16.214], [3.226, 1.864, 22.083], [3.227, 1.863, 24.061], [4.841, 0.931, 24.689], [4.84, 0.932, 21.452], [3.228, 1.862, 27.292], [3.228, 1.86, 29.268], [4.836, 0.933, 29.91], [4.842, 0.93, 26.667], [1.607, 4.668, 16.864], [1.61, 4.661, 18.842], [3.225, 3.729, 19.472], [3.22, 3.732, 16.226], [1.612, 4.659, 22.082], [1.613, 4.658, 24.06], [3.227, 3.727, 24.69], [3.226, 3.728, 21.451], [1.613, 4.658, 27.298], [1.613, 4.658, 29.278], [3.228, 3.719, 29.903], [3.227, 3.727, 26.667]]}, "run_times": ["r²SCAN+rVV10 relaxation of a strained layer in VASP, 2 runs (4 to 32 atoms): 170 to 1,682 s each on 16 vCPUs (AMD EPYC, Intel Xeon).", "r²SCAN and HSE06 levels of a strained layer in VASP, 2 runs (4 to 32 atoms): 267 to 3,846 s each on 16 vCPUs (AMD EPYC, Intel Xeon).", "r²SCAN levels of a strained layer, without and with spin–orbit coupling, in VASP, 2 runs (4 to 32 atoms): 101 to 1,109 s each on 16 vCPUs (AMD EPYC).", "r²SCAN relaxation of the superlattice in VASP, 2 runs (96 atoms): 1,565 to 2,496 s each on 60 vCPUs (AMD EPYC, Intel Xeon)."]}